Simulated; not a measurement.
{"formula": "Tl2VBr4Cl2", "space_group": "C2/m", "property": "magnetic ground state among collinear orders", "method": {"name": "r²SCAN+U+rVV10 (U = 1 eV on V)", "program": "dft", "known_error": "On oxides and halides with a U in our tests, it told rightly whether a magnet has a net moment or is an antiferromagnet in 158 of 184, missed measured ordered moments by 0.3 μB on average, and gave an order to 10 of 11 that really have none. Its competing phases and elements may have used any of our builds. Put on one zero, their energies agreed within 0.13 meV per atom in nine of ten, but about one magnetic run in fifty ended in another state."}, "notes": ["The moments are spins alone, and a site's is that within a sphere whose radius is about 0.4 of its atom's shortest bond.", "The values with spin–orbit coupling rest on a further run, with no atom moved and the spins started along c. All the others leave it out.", "In our tests on five chlorides and bromides, the gap in r²SCAN with a U was up to 1.5 eV too narrow.", "A U can give moments to a compound with one d electron that really has none, as it does the metal SrVO₃, and VO₂, whose ions really pair."], "caution": "Some of these results are doubtful; see the notes after them.", "structure": {"cell": {"a": 11.654, "b": 7.272, "c": 5.897, "beta": 94.21}, "sites": [["Tl", "4i", 0.3499, 0, 0.7389], ["V", "2a", 0, 0, 0], ["Br", "8j", 0.1046, 0.2479, 0.7969], ["Cl", "4i", 0.1399, 0, 0.2793]], "relaxed_in": "r²SCAN+U+rVV10 (U = 1 eV on V)", "starting_structure": "a calculated one from the Alexandria database"}, "values": {"magnetic_order": "antiferromagnetic", "kind_of_order_is_decided_in_this_method": false, "net_moment_μB_per_formula_unit": 0.0, "site_moments_μB": {"V": [1.0, -1.0], "Cl": [0.05, -0.05]}, "with_spin_orbit": {"sizes_of_spin_moments_μB": {"V": 1.0}}, "without_it_on_the_same_k_points": {"sizes_of_spin_moments_μB": {"V": 1.0}}, "list_of_orders": [{"order": "the ground state's order (spins opposed in none of the V–V pairs at 5.90 Å and half at 6.87 Å)", "energy_meV_per_magnetic_atom": -0.5}, {"order": "parallel spins", "energy_meV_per_magnetic_atom": 0}, {"order": "spins opposed in none of the V–V pairs at 5.90 Å and all at 6.87 Å", "energy_meV_per_magnetic_atom": 0.1}, {"order": "spins opposed in all of the V–V pairs at 5.90 Å and half at 6.87 Å", "energy_meV_per_magnetic_atom": 1.7}]}, "ground_state": {"method": "r²SCAN+U+rVV10", "program": "dft", "energy_above_hull_meV_per_atom": 39}, "notes_on_the_results": {"notes": ["By their coarse meshes of k-points, the list's energies can be several meV off.", "The crystal's strongest bonds, judged by their lengths, formed layers before its relaxation, and now form a three-dimensional network.", "The magnetic order is undecided, since the lowest states are too close to rank with confidence. One of them has a net moment of 1.0 μB per formula unit, and the values are for another. Spins are parallel out to 5.90 Å, and opposed in half of the V–V pairs at 6.87 Å and in all at 7.27 Å. The spins form alternating (110) layers, 6.2 Å apart.", "This is the lowest state found from 11 collinear starts. The list's distances and energies, per V, are from rougher runs with fewer k-points, on the structure relaxed from parallel spins. With the full k-points, and relaxed only where that promised a gain, this state lies 0.5 meV per V below parallel spins. Relaxing this order promised next to no gain, so its structure is the one to which the parallel start relaxed. The gap depends on the order: in r²SCAN+U+rVV10 and on the same k-points, another state, with a net moment of 1.0 μB per formula unit, has a gap that is 0.15 eV narrower. In the rougher runs, an opposed order at +0.1 meV per V has a gap in r²SCAN+U+rVV10 that is 0.29 eV wider than parallel spins'. The list leaves out further states, from +2.1 up.", "The electrons with a U may settle in several states, and this is the lowest that a search found in this cell."]}}